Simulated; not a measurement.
{"formula": "ZrCo2", "space_group": "Fd-3m", "property": "electric field gradients and quadrupole couplings", "method": {"name": "r²SCAN", "program": "dft", "known_error": "In our tests on 74 crystals, none a known magnet or with a U, 83 quadrupole couplings lay typically 10% from the measured ones, but small ones can be far off, and in four salts with nearly degenerate d orbitals Fe's Mössbauer splittings were mostly 1.6 to 3 times too large."}, "notes": ["The gradients are for atoms at rest. Vzz is the tensor's principal value of largest size. A coupling is the size of eQVzz/h, for the isotope's tabulated quadrupole moment Q (Stone, IAEA, INDC(NDS)-0833, 2021).", "The gradients are those of the magnetic state, whose order, uneven filling of the orbitals or slight distortion can give a site a gradient or an asymmetry that the structure's symmetry forbids. Where it makes a site's atoms differ, the largest is given. An NQR line leaves out the hyperfine field of that order, which would split it.", "The remaining notes are on the crystal's structure and ground state.", "r²SCAN puts the magnetic metals Cr, Fe and Co too low in energy beside many of their compounds, so one that has been made can seem unstable, most of all where that element is among its competing phases.", "r²SCAN can give a metal moments that are too large, or that the real one lacks, and can choose the wrong order."], "values": {"sites": {"Zr": {"Vzz_1e21_V_per_m2": 0.0}, "Co": {"Vzz_1e21_V_per_m2": -3.79, "asymmetry": 0.0, "Vzz_axis": "along ⟨111⟩", "isotope": "59Co", "quadrupole_coupling_size_MHz": 38.5, "highest_NQR_line_MHz": 8.24}}}, "structure": {"origin_choice": 2, "cell": {"a": 6.946}, "sites": [["Zr", "8a", 0.125, 0.125, 0.125], ["Co", "16d", 0.5, 0.5, 0.5]], "relaxed_in": "r²SCAN", "starting_structure": "a measured one from the Crystallography Open Database"}, "ground_state": {"method": "r²SCAN", "program": "dft", "energy_above_hull_meV_per_atom": 34, "magnetic_order": "ferromagnetic"}, "notes_on_the_results": {"notes": ["Among the atoms of Co, Vzz lies along 4 different directions.", "By Löwdin's projections, Co's d orbitals hold 7.78 electrons, and dxy + dx²−y² − (dxz + dyz)/2 − dz² is +0.01, with z along the axis of Vzz. These counts move charge from anions to cations, so they compare only between sites with like neighbours, and to about 0.03 electron. A positive imbalance makes Vzz more positive, but uneven p orbitals, which aren't counted, often outweigh it."]}, "run_times": {"this_property": ["r²SCAN single point with electric field gradients (6 atoms, 17×17×17 k-mesh, spin-polarised): 22 s on 16 vCPUs (AMD EPYC).", "r²SCAN single point with electric field gradients (6 atoms, 13×13×13 k-mesh, spin-polarised): 36 s on 4 vCPUs (AMD EPYC).", "r²SCAN single point (6 atoms, 1,024 k-points, spin-polarised): 26 s on 4 vCPUs (AMD EPYC).", "Together these used 10 vCPU-minutes."]}}